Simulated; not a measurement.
{"formula": "Fr3OAt", "space_group": "P6_3/mmc", "property": "electric field gradients and quadrupole couplings", "method": {"name": "r²SCAN+rVV10", "program": "dft", "known_error": "In our tests on 74 crystals, 83 quadrupole couplings of various elements lay typically 10% from the measured ones, and within 25% four times in five, though small ones can be far off."}, "notes": ["The gradients are for atoms at rest. Vzz is the tensor's principal value of largest size. A coupling is the size of eQVzz/h, for the isotope's tabulated quadrupole moment Q (Stone, IAEA, INDC(NDS)-0833, 2021).", "Spin–orbit coupling is left out, which can move the gradients at and beside At. In our tests it moved some heavy elements' by next to nothing, and Bi's in Bi₂Se₃ by over half.", "We haven't compared a gradient at Fr and At with measurement, so the known error doesn't cover it.", "The remaining notes are on the crystal's structure and ground state.", "Nearly all the compounds of At and Fr from which the hull is built are copies of like elements' compounds, so a missing competing phase is likelier than usual.", "Spin–orbit coupling, left out unless a result names it, is strong in At. In our r²SCAN tests it raised four astatides' formation energies by 0.2 eV per At atom, lowered KAtF₄'s by as much, and narrowed the astatides' gaps by up to 0.9 eV.", "The gap in r²SCAN+rVV10 is typically 20 to 30% too narrow, by our tests."], "structure": {"cell": {"a": 8.259, "c": 7.202}, "sites": [["Fr", "6h", 0.8431, 0.6862, 0.25], ["O", "2a", 0, 0, 0], ["At", "2c", "1/3", "2/3", 0.25]], "relaxed_in": "r²SCAN+rVV10", "starting_structure": "a guess, made by putting other elements into another crystal's structure, with its cell estimated from like compounds, by learned potentials and a fit to DFT's volumes"}, "values": {"sites": {"Fr": {"Vzz_1e21_V_per_m2": 17.5, "asymmetry": 0.26}, "O": {"Vzz_1e21_V_per_m2": -1.3, "asymmetry": 0.0, "Vzz_axis": "along c", "isotope": "17O", "quadrupole_coupling_size_MHz": 0.806, "highest_NQR_line_MHz": 0.242}, "At": {"Vzz_1e21_V_per_m2": -1.49, "asymmetry": 0.0}}}, "ground_state": {"method": "r²SCAN+rVV10", "program": "dft", "energy_above_hull_meV_per_atom": 0, "magnetic_order": "none"}, "notes_on_the_results": {"notes": ["By Löwdin's projections, O's p orbital along the axis of Vzz holds 1.82 electrons, and the two across it 1.80 each on average. These counts move charge from anions to cations, so they compare only between sites with like neighbours, and to about 0.03 electron. In our tests an imbalance of under 0.2 electron followed the gradient poorly."]}, "run_times": {"this_property": ["r²SCAN+rVV10 single point with electric field gradients (10 atoms, 5×5×5 k-mesh): 29 s on 4 vCPUs (Intel Xeon).", "r²SCAN+rVV10 single point (10 atoms, 5×5×5 k-mesh): 32 s on 4 vCPUs (Intel Xeon).", "Together these used 4.1 vCPU-minutes."]}}